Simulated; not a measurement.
{"formula": "CaNiOs2O8", "space_group": "Cmmm", "property": "altermagnetism and spin splitting", "method": {"name": "r²SCAN+U (U = 2.4 eV on Ni)", "program": "dft", "known_error": "Its classing of a given order agreed with a second analysis for all 137 antiferromagnets in our tests, so it is as sure as the calculated order and structure."}, "notes": ["In the calculated order, spins are opposed in all of the Ni–Ni pairs at 4.71 Å and in none at 6.27 Å. The real crystal's pattern can be another.", "The values leave out spin–orbit coupling.", "The remaining notes are on the crystal's structure and ground state.", "r²SCAN+U can choose the wrong magnetic order, or give one to a crystal that really has none."], "caution": "The crystal's structure or ground state is in some doubt; see the notes after the results.", "structure": {"cell": {"a": 6.537, "b": 6.793, "c": 6.268}, "sites": [["Ca", "2a", 0, 0, 0], ["Ni", "2d", 0, 0, 0.5], ["Os", "4l", 0, 0.5, 0.257], ["O", "4i", 0, 0.3296, 0], ["O", "4j", 0, 0.3097, 0.5], ["O", "8o", 0.2245, 0, 0.2734]], "relaxed_in": "r²SCAN+U (U = 2.4 eV on Ni)", "starting_structure": "a calculated one from the Alexandria database"}, "values": {"is_altermagnet": false, "largest_spin_moment_within_a_sphere_μB": 1.68}, "ground_state": {"method": "r²SCAN+U", "program": "dft", "energy_above_hull_meV_per_atom": 58, "magnetic_order": "antiferromagnetic"}, "notes_on_the_results": {"notes": ["It isn't an altermagnet, since a translation takes one spin's atoms to the other's, which makes the two spins' bands the same at every k-point. None of the orders that were searched is one.", "The remaining notes are on the crystal's structure and ground state.", "The crystal comes out as a metal with its U, which suits insulators: a U favours moments, and an order of charges or orbitals that would open a gap can be missed."]}}